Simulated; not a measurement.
{"formula": "MgRh2In2", "space_group": "P4/mbm", "property": "relaxed structure and formation energy", "method": {"name": "r²SCAN", "program": "dft", "known_error": "On alloys and other crystals with few anions or none in our tests, it missed measured formation enthalpies by 0.05 eV per atom and volumes by 1.5% on average. Its competing phases and elements may have used any of our builds. Put on one zero, their energies agreed within 0.13 meV per atom in nine of ten, but about one magnetic run in fifty ended in another state."}, "notes": ["A learned potential took the relaxation's first steps, and DFT finished it. No distortion of lower symmetry was looked for, except any that an order of spins or orbitals brings, so the crystal may be unstable against one.", "The hull is built from a list of measured and predicted phases of these elements, in the same method. Most of those were relaxed by a learned potential and then loosely by DFT, which in a few left the potential's cell as it was.", "In our tests the cohesive energies of 22 transition metals missed by 0.4 eV per atom on average, and a compound carries its elements' errors in proportion.", "The states at the Fermi level are averaged over about 0.1 eV.", "The formation energy is relative to hcp Mg, fcc Rh and tetragonal In."], "structure": {"cell": {"a": 7.466, "c": 3.204}, "sites": [["Mg", "2a", 0, 0, 0], ["Rh", "4g", 0.1461, 0.6461, 0], ["In", "4h", 0.348, 0.848, 0.5]], "relaxed_in": "r²SCAN", "before_relaxation": {"source": "a calculated one from the Alexandria database", "space_group": "P4/mbm", "cell": {"a": 7.535, "c": 3.235}, "sites": [["Mg", "2a", 0, 0, 0], ["Rh", "4g", 0.1462, 0.6462, 0], ["In", "4h", 0.3478, 0.8478, 0.5]]}}, "values": {"formation_energy_eV_per_atom": -0.468, "energy_above_hull_meV_per_atom": 69, "cohesive_energy_eV_per_atom": 3.95, "band_gap_eV": 0.0, "states_at_fermi_level_per_eV_per_atom": 0.35, "unenhanced_sommerfeld_coefficient_mJ_per_K2_per_mol_of_atoms": 0.82, "density_g_per_cm3": 8.55, "volume_Å3_per_atom": 17.86, "magnetic_order": "none", "dimensions_of_bonding": 3, "is_polar": false, "nearest_neighbours_Å": {"Rh–In": 2.67, "Mg–Rh": 2.86}, "neighbours": {"Mg": "4 Rh at 2.86 Å, 2 Mg at 3.20 Å and 8 In at 3.26 Å", "Rh": "6 In (2 at 2.67 and 4 at 2.74 Å), 2 Mg at 2.86 Å and 3 Rh (1 at 3.08 and 2 at 3.20 Å)", "In": "6 Rh (2 at 2.67 and 4 at 2.74 Å), 3 In (2 at 3.20 and 1 at 3.21 Å) and 4 Mg at 3.26 Å"}, "lowest_mixture_of_other_formulas": [{"formula": "MgRh3In2", "space_group": "P-3m1", "share_of_atoms": 0.48, "formation_energy_eV_per_atom": -0.603, "structure_is_by_analogy": true}, {"formula": "MgRhIn", "space_group": "P4_2/mmc", "share_of_atoms": 0.36, "formation_energy_eV_per_atom": -0.513, "structure_is_from": "Alexandria"}, {"formula": "RhIn3", "space_group": "P4_2/mnm", "share_of_atoms": 0.16, "formation_energy_eV_per_atom": -0.392, "structure_is_from": "the Materials Project"}], "energy_above_that_mixture_meV_per_atom": 69}, "notes_on_the_results": {"notes": ["Another structure of this formula, one from Alexandria in space group Imma, lies 57 meV per atom below the crystal. That structure has a formation energy of −0.526 eV per atom and 18.8 Å³ per atom, and is listed with 10 atoms in its primitive cell. On its own mesh of k-points, that structure's gap is zero in r²SCAN.", "No lower state came from starting with parallel spins."]}, "run_times": {"relaxation_and_ground_state": ["The learned potential PET-MAD, first guess at the structure, which DFT may not use (10 atoms): 10 s on 4 vCPUs (AMD EPYC).", "r²SCAN single point, 5 runs (10 atoms): from 11 s (192 k-points, spin-polarised, light settings) to 33 s (500 k-points) on 4 vCPUs (Intel Xeon), summing to 95 s.", "r²SCAN relaxation (10 atoms, 216 k-points, 4 steps): 27 s on 4 vCPUs (Intel Xeon).", "r²SCAN single point with band energies (10 atoms, 252 k-points, bands at 148 k-points): 9 s on 16 vCPUs (Intel Xeon).", "Together these used 11 vCPU-minutes."]}}